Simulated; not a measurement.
{"formula": "Cu2CdGeSe2S2", "space_group": "Fmm2", "property": "effective masses", "method": {"name": "r²SCAN without spin–orbit coupling or phonons, as the bare bands' conductivity masses, averaged over each edge's carriers at 300 K", "program": "The DFT code and BoltzTraP2 26.3.1"}, "notes": ["A carrier's mass is the harmonic mean over directions.", "The distance to the next band is the least at one k-point, among the states within 0.1 eV of the edge.", "The remaining notes are on the crystal's structure and ground state.", "r²SCAN puts Cu's and Ag's filled d levels too high, so such a compound's gap is typically 0.6 to 1.1 eV too narrow, and can close."], "caution": "Some of these results are doubtful; see the notes after them.", "values": {"electron_mass_mₑ": 0.12, "electron_masses_by_direction_mₑ": {"along c": 0.11, "along b": 0.12, "along a": 0.13}, "electron_density_of_states_mass_mₑ": 0.11, "effective_density_of_conduction_states_at_300_K_per_cm3": 8.8e+17, "conduction_bottom_at": "Γ", "distance_to_the_next_conduction_band_eV": 1.56, "hole_mass_mₑ": 0.92, "hole_masses_by_direction_mₑ": {"along a": 0.63, "along c": 0.97, "along b": 1.6}, "hole_density_of_states_mass_mₑ": 1.5, "effective_density_of_valence_states_at_300_K_per_cm3": 4.8e+19, "valence_top_at": "Γ", "distance_to_the_next_valence_band_eV": 0.0}, "structure": {"cell": {"a": 7.944, "b": 7.976, "c": 10.792}, "sites": [["Cu", "8b", 0.25, 0.25, 0], ["Cd", "4a", 0, 0, 0.228], ["Ge", "4a", 0, 0, 0.7329], ["Se", "8c", 0, 0.2324, 0.8714], ["S", "8d", 0.2248, 0, 0.6024]], "relaxed_in": "r²SCAN", "starting_structure": "a calculated one from the Open Quantum Materials Database"}, "ground_state": {"method": "r²SCAN", "program": "dft", "energy_above_hull_meV_per_atom": 16, "magnetic_order": "none"}, "notes_on_the_results": {"notes": ["The gap of these bands, 0.48 eV, is well under HSE06's with spin–orbit coupling, 1.20, so a light band's mass is probably too light."], "on_the_method": {"known_error": "These bands' gap is far from HSE06's, which our tests don't cover, and a light band's mass can then be off by a factor of two or more."}}, "run_times": {"this_property": ["r²SCAN single point with band energies (8 atoms, 128 k-points, bands at 62 k-points): 13 s on 4 vCPUs (AMD EPYC).", "r²SCAN single point with band energies, 5 runs (8 atoms, 128 k-points): from 11 s (bands at 259 k-points) to 17 s (bands at 254 k-points) on 16 vCPUs, summing to 73 s.", "BoltzTraP2, band interpolation and Boltzmann transport (8 atoms, 4 bands, 824 irreducible k-points): 28 s on 4 vCPUs (AMD EPYC).", "Together these used 22 vCPU-minutes."]}}